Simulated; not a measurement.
{"formula": "AgAl7", "space_group": "P-1", "property": "plasma frequency and Fermi velocity", "method": {"name": "r²SCAN", "program": "The DFT code and BoltzTraP2 26.3.1", "known_error": "In our tests on 28 metals, its plasma frequencies missed the measured ones by 13% in the median and were mostly too high, most of all in the magnets Fe and FeSn, at 1.7 and 2.6 times the measured."}, "notes": ["BoltzTraP2 interpolated the bands from 14216 irreducible k-points. The sums over the Fermi surface are at 300 K, without spin–orbit coupling. The plasma frequency is Drude's, unscreened. All electrons are taken to have one mean free path λ, which isn't calculated. Correlations that make electrons heavier are left out."], "caution": "The crystal's structure or ground state is in some doubt; see the notes after the results.", "structure": {"cell": {"a": 4.922, "b": 4.938, "c": 5.643, "alpha": 89.95, "beta": 106.48, "gamma": 99.65}, "sites": [["Ag", "1a", 0, 0, 0], ["Al", "1b", 0, 0, 0.5], ["Al", "2i", 0.0013, 0.5012, 0.7468], ["Al", "2i", 0.4999, 0.7487, 0.1261], ["Al", "2i", 0.4989, 0.2532, 0.3754]], "relaxed_in": "r²SCAN", "starting_structure": "a calculated one from the Alexandria database"}, "values": {"plasma_frequency_eV": 8.72, "rms_fermi_velocity_1e5_m_per_s": 11.3, "resistivity_times_mean_free_path_1e-16_ohm_m2": 7.83, "lowest_plasma_frequency_eV": 8.64, "highest_plasma_frequency_eV": 8.8, "resistivity_times_mean_free_path_along_best_axis_1e-16_ohm_m2": 7.68, "resistivity_times_mean_free_path_along_worst_axis_1e-16_ohm_m2": 7.95}, "ground_state": {"method": "r²SCAN", "program": "dft", "energy_above_hull_meV_per_atom": 40, "magnetic_order": "none"}, "notes_on_the_results": {"notes": ["The plasma frequency is 8.80 eV at 9° from b, 8.73 at 4° from the normal to the bc plane and 8.64 at 9° from c, with a root mean square of 8.72. On their own k-mesh, these sums have 0.37 states per eV and atom at the Fermi level.", "The resistivity times λ is 7.68 × 10⁻¹⁶ Ω m² at 23° from the normal to the ac plane, 7.86 at 14° from [1−11] and 7.95 at 3° from [10−1], with a harmonic mean of 7.83.", "The remaining notes are on the crystal's structure and ground state.", "Another structure of this formula, one from Alexandria in space group R-3m, lies 32 meV per atom below the crystal."]}, "run_times": {"this_property": ["r²SCAN single point with band energies, 17 runs (8 atoms, 384 k-points): from 5 s (bands at 320 k-points) to 36 s (bands at 2,031 k-points) on 16 vCPUs, summing to 5.3 min.", "BoltzTraP2, band interpolation and Boltzmann transport, 3 runs (8 atoms, 6 bands): from 11 s (304 irreducible k-points) to 26 s (2,282 irreducible k-points) on 4 vCPUs (AMD EPYC), summing to 48 s.", "BoltzTraP2, band interpolation and Boltzmann transport, 2 runs (8 atoms, 6 bands): 1.7 min (6,602 irreducible k-points) and 10 min (14,216 irreducible k-points) on 32 vCPUs.", "Together these used 7.7 vCPU-hours."]}}